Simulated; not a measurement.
{"material": "amorphous SiO₂/largely crystalline HfO₂ with an oxide layer of 75% Li and 25% Ga", "family": "dipole layers between amorphous silica and largely crystalline hafnia", "design": {"dopant": "Li", "codopant": "Ga", "share": 25}, "added_cations_1e14_per_cm2": {"Ga": 1.81, "Li": 5.44}, "method": "Learned potentials made this structure. NEP89 quenched the two films, and PET-MAD relaxed them, and then, with every mass set to 25 u, melted the middle of the stack at 5000 K, held it at 3200 K for 4.5 ps, cooled it to 1400 K in 9 ps and then to 100 K, and relaxed it. r²SCAN at 500 eV (PAW, Γ point, dipole correction) then relaxed it for up to 12 steps, towards 0.12 eV/Å. Atoms tagged 0 stayed where the potentials put them, and those tagged 2 moved as one body. The undoped stacks' and crystalline oxides' values were calculated beforehand in the DFT code, with the same PAW files. A threshold shift is the vacuum step of a blank, which is the same stack with a layer of HfO₂, less this stack's.", "check_against_measurements": "This method missed its check: for six elements, differences between mean shifts were 0.32 V off, where 0.25 was allowed and predicting no change gives 0.44. That supports a large change's direction, and not its size. The other quantities are unchecked. No measured shift was compared for Ga. No measured shift was compared for Li.", "limits": "There is no silicon channel, gate metal or fixed charge, and the layer was put at the interface by hand. The potentials have no explicit long-range electrostatics. PET-MAD's energies favour large dipoles more than r²SCAN's do, so it probably exaggerates differences between layers. The slab's free faces can set its gap. The melt's height is fixed by an assumed volume for each oxide, which the added thickness mostly repeats.", "note": "This is one small glass. Its step scatters from glass to glass by 0.6 to 1.2 V, depending on the layer, so only the mean of many is a prediction. A state's shares are as the DFT code divides it among the atoms, and another division would give other shares.", "zero_of_the_shifts": "The blank only adds HfO₂ to HfO₂, which should shift nothing, yet its vacuum step lies 0.26 ± 0.05 V from that of the stack with no layer, for an unknown cause. So the zero of these shifts is unsure by about that much, and those from the blank were mostly more negative than the measured ones.", "threshold_shift_of_all_cells_V": {"mean": -0.715, "standard_error": 0.075, "cells": 126, "mean_from_the_stack_with_no_layer": -0.449}, "r2SCAN": {"vacuum_step_hafnia_less_silica_eV": -1.198, "slab_gap_eV": 4.492, "highest_filled_state_shares": {"Si": 0.0, "O": 0.95, "Hf": 0.05, "Li": 0.0, "Ga": 0.0}, "lowest_empty_state_shares": {"Si": 0.0, "O": 0.4, "Hf": 0.6, "Li": 0.0, "Ga": 0.0}, "threshold_shift_V": -0.581, "largest_force_left_eV_per_angstrom": 0.075, "dopants": {"Ga": {"effective_coordination_number": 3.97, "oxygen_bond_angstrom": 1.852, "share_of_its_oxygens_on_Si": 0.12, "share_of_its_oxygens_on_Hf": 0.88}, "Li": {"effective_coordination_number": 3.18, "oxygen_bond_angstrom": 1.918, "share_of_its_oxygens_on_Si": 0.29, "share_of_its_oxygens_on_Hf": 0.81}}, "Si_O_Si_bridges": 42, "oxygens_on_one_Si": 13, "O_O_bonds": 0}, "structure_from_the_learned_potentials": {"cell_angstrom": [10.5, 10.5, 27.0], "elements": "Si O O Si O O O O O O O O O O Si O O O O Si O Si O Si O O O Si O O Si O Si Si O O O O O Si O O Si Si Si Si Si O O O O O O Si Si O O O Si Si Si Si O O O O O O Si Si O O O O O Hf O O Hf Hf O O O Hf Hf O Hf O Hf O O Hf O O O O O O O O O O Hf Hf O Hf O Hf Hf Hf O O Hf O O O O O O O O Hf O O O O O O Hf O O Hf O Hf Hf O Hf O Hf Hf Hf O O O O Li Li Li O O Li Ga Li O O O Li Ga", "tags": "01100000110010110111111101010010011001101110101111100110110000110000011012222112121222122211122222122121112111112111221112112121122211112221212211111111111111", "positions_angstrom": [[5.218, 5.362, 7.778], [0.351, 6.774, 11.921], [7.866, 3.994, 9.028], [4.324, 3.213, 5.889], [1.137, 1.319, 5.705], [6.629, 0.207, 5.907], [0.399, 10.289, 7.859], [4.559, 6.758, 7.219], [2.284, 4.376, 9.514], [2.418, 1.341, 12.227], [2.836, 3.386, 5.247], [2.194, 7.564, 6.435], [0.722, 8.652, 10.014], [7.838, 1.337, 8.024], [1.19, 3.173, 9.05], [9.77, 5.71, 9.807], [4.456, 1.588, 6.018], [8.768, 9.106, 9.234], [5.978, 8.735, 9.457], [9.778, 2.227, 14.354], [4.978, 5.126, 9.376], [4.635, 9.668, 9.193], [4.13, 0.064, 10.462], [9.929, 5.502, 11.396], [0.028, 6.51, 5.286], [0.937, 9.226, 12.705], [10.154, 7.907, 7.44], [1.186, 8.142, 11.507], [5.563, 3.87, 5.013], [4.366, 4.037, 7.311], [1.201, 2.767, 11.998], [4.326, 9.26, 6.066], [7.028, 4.199, 5.715], [8.63, 5.401, 8.681], [7.616, 6.699, 8.833], [3.38, 8.829, 8.431], [7.637, 2.713, 5.923], [3.137, 0.765, 14.638], [4.129, 2.78, 10.712], [1.472, 2.885, 5.983], [2.734, 7.734, 11.426], [7.641, 7.936, 11.267], [4.711, 1.04, 14.392], [0.607, 7.782, 6.116], [3.778, 4.337, 10.23], [0.201, 0.11, 6.238], [7.482, 8.092, 9.685], [3.732, 5.265, 11.537], [0.164, 1.838, 12.962], [2.871, 6.382, 13.714], [4.958, 1.079, 12.755], [1.792, 2.91, 7.575], [9.182, 0.542, 5.926], [3.623, 6.675, 12.315], [8.549, 2.481, 9.078], [9.522, 5.233, 7.336], [8.399, 1.863, 10.531], [1.289, 2.298, 10.41], [10.381, 8.952, 8.672], [7.81, 1.194, 6.423], [5.103, 0.162, 6.459], [3.623, 8.076, 7.005], [10.097, 2.917, 8.682], [10.078, 0.794, 15.021], [5.194, 0.178, 8.067], [0.514, 9.245, 5.402], [6.644, 5.122, 7.01], [0.252, 3.848, 5.51], [9.777, 5.136, 5.749], [3.906, 1.337, 11.506], [1.973, 3.753, 13.057], [8.309, 4.967, 5.027], [5.691, 8.099, 16.77], [5.53, 8.254, 20.162], [5.531, 5.535, 19.978], [2.033, 6.789, 21.56], [2.032, 5.536, 19.978], [2.333, 1.996, 16.976], [0.388, 7.972, 16.242], [5.528, 1.534, 21.551], [7.325, 9.511, 18.392], [3.778, 0.241, 21.916], [3.708, 9.804, 18.07], [7.279, 9.372, 20.448], [0.28, 4.127, 20.466], [2.027, 3.009, 20.169], [1.355, 0.24, 13.967], [7.276, 2.681, 21.986], [9.026, 1.534, 21.554], [9.029, 3.012, 20.173], [0.038, 1.399, 17.758], [3.992, 3.195, 16.702], [8.356, 4.539, 15.995], [7.279, 7.936, 21.982], [2.023, 0.285, 19.965], [9.034, 5.54, 19.984], [9.026, 0.287, 19.965], [2.031, 8.256, 20.162], [2.191, 7.277, 16.533], [0.277, 2.68, 21.987], [5.528, 0.283, 19.964], [3.899, 6.8, 18.26], [3.779, 4.124, 20.458], [1.865, 0.136, 17.717], [0.314, 9.383, 18.292], [5.688, 6.046, 17.901], [3.781, 7.937, 21.981], [2.197, 5.823, 17.889], [6.899, 6.735, 12.781], [1.555, 5.143, 14.428], [10.436, 6.682, 17.73], [2.331, 4.565, 16.182], [5.53, 6.788, 21.561], [5.074, 2.58, 14.931], [3.688, 4.286, 18.363], [0.161, 6.578, 14.812], [7.276, 0.239, 21.921], [3.783, 5.492, 21.933], [7.665, 6.755, 17.572], [7.443, 1.25, 17.169], [0.329, 4.216, 18.198], [3.78, 9.372, 20.444], [7.205, 4.33, 18.431], [6.356, 4.957, 13.529], [7.28, 5.493, 21.938], [10.456, 4.004, 11.689], [9.03, 8.258, 20.17], [4.947, 1.794, 17.625], [8.943, 5.162, 17.733], [5.53, 3.008, 20.167], [0.288, 5.493, 21.941], [2.026, 1.534, 21.553], [5.053, 7.352, 12.513], [6.825, 3.824, 14.95], [5.676, 10.427, 17.418], [7.704, 7.541, 14.356], [0.281, 9.374, 20.446], [0.275, 0.239, 21.922], [9.032, 6.791, 21.566], [8.95, 0.156, 17.687], [7.279, 4.126, 20.463], [8.291, 2.676, 13.95], [3.777, 2.682, 21.982], [0.284, 7.937, 21.98], [5.478, 4.721, 16.382], [8.323, 0.088, 10.501], [8.982, 7.895, 18.34], [8.487, 3.064, 11.971], [8.966, 8.958, 16.439], [5.525, 0.041, 15.38], [3.795, 8.156, 16.947], [0.72, 2.906, 16.952], [6.546, 2.559, 18.187], [1.408, 9.753, 15.855], [0.163, 3.343, 15.199], [8.6, 5.634, 12.277], [9.505, 7.085, 13.52], [7.384, 7.988, 16.092]]}, "structure_after_r2SCAN": {"cell_angstrom": [10.5, 10.5, 27.0], "elements": "Si O O Si O O O O O O O O O O Si O O O O Si O Si O Si O O O Si O O Si O Si Si O O O O O Si O O Si Si Si Si Si O O O O O O Si Si O O O Si Si Si Si O O O O O O Si Si O O O O O Hf O O Hf Hf O O O Hf Hf O Hf O Hf O O Hf O O O O O O O O O O Hf Hf O Hf O Hf Hf Hf O O Hf O O O O O O O O Hf O O O O O O Hf O O Hf O Hf Hf O Hf O Hf Hf Hf O O O O Li Li Li O O Li Ga Li O O O Li Ga", "tags": "01100000110010110111111101010010011001101110101111100110110000110000011012222112121222122211122222122121112111112111221112112121122211112221212211111111111111", "positions_angstrom": [[5.218, 5.362, 7.778], [0.496, 6.617, 11.841], [7.894, 3.965, 9.045], [4.324, 3.213, 5.889], [1.137, 1.319, 5.705], [6.629, 0.207, 5.907], [0.399, 10.289, 7.859], [4.559, 6.758, 7.219], [2.309, 4.278, 9.572], [2.565, 1.266, 12.196], [2.836, 3.386, 5.247], [2.194, 7.564, 6.435], [0.748, 8.572, 9.971], [7.838, 1.337, 8.024], [1.215, 3.087, 9.06], [9.872, 5.639, 9.743], [4.456, 1.588, 6.018], [8.788, 9.118, 9.234], [6.017, 8.69, 9.403], [9.885, 1.996, 14.232], [5.002, 5.099, 9.366], [4.669, 9.62, 9.159], [4.147, -0.027, 10.422], [10.064, 5.361, 11.311], [0.028, 6.51, 5.286], [1.092, 9.073, 12.61], [10.154, 7.907, 7.44], [1.295, 7.994, 11.402], [5.563, 3.87, 5.013], [4.366, 4.037, 7.311], [1.308, 2.609, 11.917], [4.326, 9.26, 6.066], [7.028, 4.199, 5.715], [8.665, 5.363, 8.689], [7.67, 6.666, 8.842], [3.38, 8.829, 8.431], [7.637, 2.713, 5.923], [3.399, 0.417, 14.466], [4.236, 2.69, 10.643], [1.472, 2.885, 5.983], [2.841, 7.591, 11.246], [7.709, 7.895, 11.231], [4.956, 0.757, 14.217], [0.607, 7.782, 6.116], [3.836, 4.245, 10.212], [0.201, 0.11, 6.238], [7.526, 8.076, 9.657], [3.843, 5.138, 11.535], [0.295, 1.642, 12.86], [2.957, 6.347, 13.6], [5.162, 0.914, 12.586], [1.792, 2.91, 7.575], [9.182, 0.542, 5.926], [3.726, 6.594, 12.207], [8.561, 2.439, 9.09], [9.522, 5.233, 7.336], [8.408, 1.811, 10.536], [1.384, 2.106, 10.336], [10.381, 8.952, 8.672], [7.81, 1.194, 6.423], [5.103, 0.162, 6.459], [3.623, 8.076, 7.005], [10.117, 2.867, 8.713], [10.205, 0.573, 14.928], [5.194, 0.178, 8.067], [0.514, 9.245, 5.402], [6.644, 5.122, 7.01], [0.252, 3.848, 5.51], [9.777, 5.136, 5.749], [4.03, 1.251, 11.436], [2.064, 3.64, 12.942], [8.309, 4.967, 5.027], [5.866, 7.791, 16.579], [5.749, 7.904, 19.902], [5.75, 5.185, 19.717], [2.252, 6.439, 21.299], [2.252, 5.186, 19.717], [2.507, 1.688, 16.685], [0.59, 7.718, 16.071], [5.747, 1.184, 21.291], [7.557, 9.19, 18.119], [3.997, -0.109, 21.655], [3.917, 9.476, 17.828], [7.498, 9.022, 20.188], [0.5, 3.777, 20.205], [2.246, 2.659, 19.909], [1.543, 0.059, 13.847], [7.496, 2.331, 21.725], [9.246, 1.184, 21.293], [9.249, 2.662, 19.912], [0.272, 1.095, 17.633], [4.167, 2.898, 16.464], [8.471, 4.422, 15.699], [7.498, 7.586, 21.721], [2.242, -0.065, 19.704], [9.253, 5.19, 19.724], [9.246, -0.063, 19.704], [2.251, 7.906, 19.901], [2.374, 6.92, 16.235], [0.497, 2.33, 21.726], [5.747, -0.067, 19.703], [4.071, 6.508, 18.024], [3.999, 3.774, 20.198], [2.088, -0.146, 17.504], [0.542, 9.055, 18.03], [5.861, 5.776, 17.677], [4.001, 7.587, 21.72], [2.381, 5.513, 17.653], [6.974, 6.56, 12.623], [1.724, 5.033, 14.306], [10.654, 6.383, 17.524], [2.518, 4.258, 15.973], [5.75, 6.438, 21.3], [5.287, 2.301, 14.753], [3.901, 3.975, 18.123], [0.234, 6.336, 14.659], [7.496, -0.111, 21.66], [4.002, 5.142, 21.672], [7.862, 6.476, 17.414], [7.646, 0.976, 16.996], [0.52, 3.912, 17.965], [4.0, 9.022, 20.184], [7.432, 3.986, 18.16], [6.442, 4.722, 13.243], [7.5, 5.143, 21.678], [10.56, 3.846, 11.578], [9.25, 7.908, 19.91], [5.098, 1.474, 17.384], [9.132, 4.872, 17.466], [5.75, 2.658, 19.906], [0.507, 5.143, 21.681], [2.246, 1.184, 21.292], [5.15, 7.268, 12.421], [6.949, 3.653, 14.706], [5.877, 10.118, 17.212], [7.793, 7.281, 14.204], [0.501, 9.024, 20.186], [0.494, -0.111, 21.661], [9.252, 6.441, 21.306], [9.168, -0.117, 17.419], [7.499, 3.776, 20.203], [8.403, 2.432, 13.8], [3.997, 2.332, 21.721], [0.504, 7.587, 21.72], [5.622, 4.48, 16.144], [8.348, 0.031, 10.66], [9.209, 7.601, 18.107], [8.522, 3.065, 11.91], [9.173, 8.666, 16.187], [5.807, -0.246, 15.163], [3.973, 7.832, 16.65], [0.896, 2.585, 16.748], [6.698, 2.267, 17.931], [1.605, 9.497, 15.657], [0.256, 3.115, 15.075], [8.711, 5.484, 12.151], [9.54, 6.846, 13.432], [7.578, 7.713, 15.949]]}, "run_times": ["melt and quench of 2 cells with the learned potential PET-MAD, 64 runs (158 atoms): 2,067 to 6,569 s each on 4 vCPUs (AMD EPYC, Intel Xeon).", "r²SCAN relaxation, 126 runs (158 atoms): 96 to 869 s each on 16 vCPUs (AMD EPYC, Intel Xeon).", "HSE06 single point, 4 runs (158 atoms): 362 to 880 s each on 16 vCPUs (AMD EPYC, Intel Xeon)."]}